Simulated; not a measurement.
{"material": "amorphous Sn₄₇Ga₂₅Zn₂₃In₅ oxide", "family": "amorphous oxide semiconductors", "design": {"base": "Sn", "second": "In", "second_percent": 5, "third": "Zn", "third_percent": 23, "fourth": "Ga", "fourth_percent": 25}, "nominal_atomic_percent": {"Ga": 9.54, "In": 1.91, "O": 61.83, "Sn": 17.94, "Zn": 8.78}, "method": "One cell of this glass, which learned potentials quenched from the melt and DFT then relaxed. One cell's values scatter about the glass's. Springs kept the hot anions from pairing. So fast a quench leaves more disorder than a real glass has, and the composition may really crystallise or unmix. VASP then calculated the cells in r²SCAN+rVV10 at one k-point, without spin. A cell counts as relaxed if no force is over 0.15 eV/Å. A learned potential proposes how the ions follow a strain or a field, and directions in which it slides are pinned. That can leave one cell's modulus a fifth too high. The moduli are Voigt's averages, an upper bound. Neighbours are counted within 1.32 times the cation's usual distance to its three nearest anions, and their means are over the cations. The mean bond length averages each kind of bond's median. The formation energy is from the elements' crystals and molecules, whose runs had their own cutoff and k-meshes, with no correction. The electrons' responses are plain r²SCAN's. ε∞ is from our DFT code, by perturbation theory on a 3×3×3 mesh, with the cells as VASP had relaxed them. The ions' part of κ is VASP's, with Born charges from a finite field at one k-point. The spectrum is VASP's, of independent electrons on a 3×3×3 mesh, with the empty bands raised by HSE06's shift. Tauc's line is fitted where α is 30,000 to 200,000 per cm, and no gap is given where it ends well below the cells' lowest transitions. The index is at 633 nm, from our DFT code's ε∞, with that spectrum's dispersion.", "check_against_measurements": {"summary": "Against measurements on dense films and bulk glasses of oxides and oxynitrides, this method's mean error, and its root-mean-square error in a change, were: density 1% low and 5% (45 cases); Young's modulus 18% low and 21% (29 cases); index 1% high and 3% (34 cases); dielectric constant κ 3% low and 37% (76 cases); Tauc gap 13% low and 23% (31 cases, and 1 with no value). Over amorphous materials of all sorts, they were 1% high and 2% for 50 bond lengths, and 1% high and 13% for 53 coordination numbers. No formation energy or thermal conductivity was compared. Those cases had ε∞ from VASP's finite field at one k-point, so the index and κ with our DFT code's ε∞ haven't been compared with measurements.", "properties": {"density": {"bar": "met", "least_change_taken_as_resolved": "12%"}, "Young's modulus": {"bar": "missed, with an error in a change of 21% (23% among films), against a bar of 11% and 64% for predicting no change", "least_change_taken_as_resolved": "26%"}, "refractive index": {"bar": "missed, with an error in a change of 4.1% among films, against a bar of 3.5% and 19% for predicting no change", "least_change_taken_as_resolved": "7%"}, "dielectric constant κ": {"bar": "missed, with an error in a change of 37% (45% among films), against a bar of 15% and 90% for predicting no change", "least_change_taken_as_resolved": "57%"}, "mean bond length": {"bar": "missed, with an error in a change of 2.7% among films, against a bar of 2% and 22% for predicting no change", "least_change_taken_as_resolved": "4%"}, "mean coordination number": {"bar": "missed, with an error in a change of 13% (15% among films), against a bar of 10% and 69% for predicting no change", "least_change_taken_as_resolved": "17%"}}}, "atoms_in_the_cell": {"Ga": 10, "In": 2, "O": 63, "Sn": 18, "Zn": 9}, "density_g_per_cm3": 6.097, "youngs_modulus_gpa": 111.091, "mean_coordination": 5.256, "mean_bond_length_angstrom": 2.016, "formation_energy_ev_per_atom": -1.789, "static_dielectric_constant": 13.609, "refractive_index": 2.076, "bulk_modulus_gpa": 98.465, "shear_modulus_gpa": 42.338, "electronic_dielectric_constant": 4.106, "hse06_gap_between_levels_at_gamma_ev": 2.325, "failures": [], "structure_from_the_learned_potential": {"cubic_cell_side_angstrom": 10.828, "positions_angstrom": {"Ga": [[1.141, 3.375, 1.574], [1.814, 10.161, 4.058], [3.378, 1.144, 1.546], [1.582, 4.683, 4.266], [9.249, 8.78, 7.45], [5.697, 2.618, 10.662], [4.792, 0.268, 6.929], [3.702, 5.587, 7.58], [8.805, 3.056, 9.053], [6.085, 7.114, 2.571]], "In": [[8.506, 0.461, 6.23], [9.356, 9.442, 3.047]], "O": [[1.288, 1.736, 7.978], [8.713, 3.613, 0.14], [5.257, 7.874, 4.149], [5.082, 4.725, 6.77], [7.212, 9.314, 10.419], [10.213, 10.33, 7.002], [4.84, 7.478, 7.057], [1.375, 6.416, 0.13], [0.228, 5.546, 5.288], [0.904, 4.968, 2.524], [9.674, 8.401, 9.197], [5.979, 5.193, 2.939], [8.259, 9.53, 4.873], [3.336, 4.943, 4.087], [7.037, 3.459, 5.524], [6.095, 4.363, 0.264], [6.155, 0.328, 3.088], [1.179, 3.007, 5.029], [8.592, 10.784, 1.645], [0.103, 10.6, 3.699], [1.006, 3.441, 10.599], [7.044, 8.795, 2.55], [7.376, 6.526, 4.934], [2.454, 8.4, 3.915], [4.96, 2.61, 9.004], [7.586, 9.434, 7.559], [5.571, 10.496, 8.536], [7.418, 6.621, 1.173], [10.234, 3.996, 8.223], [7.337, 4.097, 8.501], [8.818, 1.614, 4.569], [1.807, 8.784, 6.451], [10.237, 7.531, 3.415], [4.734, 2.369, 1.332], [4.627, 7.574, 1.52], [4.254, 5.729, 9.324], [1.249, 9.88, 9.202], [7.088, 7.0, 9.074], [0.964, 6.827, 8.545], [4.239, 8.32, 9.626], [4.583, 9.852, 5.572], [9.776, 5.963, 10.639], [2.506, 2.618, 2.511], [2.125, 0.498, 5.459], [4.855, 2.688, 3.981], [3.36, 4.963, 1.049], [3.249, 10.751, 8.001], [4.322, 2.05, 6.64], [7.572, 2.743, 2.358], [3.049, 10.702, 2.801], [7.001, 1.255, 10.824], [2.701, 6.332, 6.163], [9.112, 5.237, 2.79], [2.469, 0.958, 10.727], [9.775, 7.417, 6.372], [4.628, 10.501, 0.693], [10.087, 8.26, 0.941], [9.664, 1.445, 9.927], [2.18, 4.37, 8.046], [10.59, 2.232, 2.06], [2.344, 8.703, 0.444], [6.444, 0.645, 5.697], [7.843, 1.694, 7.887]], "Sn": [[4.209, 4.001, 2.537], [0.641, 8.261, 10.165], [6.125, 3.039, 7.291], [10.525, 6.348, 1.72], [5.896, 8.483, 8.439], [3.687, 8.034, 5.484], [9.23, 6.289, 4.635], [0.884, 7.025, 6.57], [6.314, 9.63, 4.444], [8.362, 7.613, 10.526], [0.621, 5.025, 9.481], [6.584, 10.379, 1.226], [1.384, 10.654, 7.235], [8.937, 1.805, 0.997], [3.328, 10.099, 9.944], [3.528, 6.702, 0.103], [6.803, 2.035, 4.104], [7.574, 4.617, 1.578]], "Zn": [[0.731, 3.309, 6.91], [6.182, 5.328, 9.414], [6.053, 5.149, 5.11], [3.444, 8.92, 2.198], [3.205, 2.1, 4.906], [7.406, 0.193, 9.12], [3.14, 2.526, 8.288], [10.654, 1.734, 3.959], [0.767, 1.519, 9.901]]}}, "structure_relaxed_by_dft": {"cubic_cell_side_angstrom": 10.827, "positions_angstrom": {"Ga": [[1.158, 3.382, 1.568], [1.81, 10.149, 4.069], [3.388, 1.137, 1.563], [1.603, 4.703, 4.266], [9.233, 8.779, 7.447], [5.696, 2.616, 10.657], [4.792, 0.271, 6.934], [3.701, 5.584, 7.577], [8.809, 3.055, 9.047], [6.089, 7.103, 2.577]], "In": [[8.509, 0.468, 6.225], [9.353, 9.441, 3.052]], "O": [[1.268, 1.743, 7.977], [8.722, 3.618, 0.14], [5.25, 7.862, 4.153], [5.089, 4.731, 6.758], [7.206, 9.304, 10.426], [10.21, 10.326, 6.995], [4.827, 7.473, 7.069], [1.388, 6.422, 0.12], [0.226, 5.535, 5.297], [0.911, 4.982, 2.519], [9.672, 8.404, 9.199], [5.986, 5.179, 2.933], [8.255, 9.532, 4.879], [3.36, 5.006, 4.053], [7.046, 3.473, 5.516], [6.1, 4.364, 0.267], [6.156, 0.326, 3.094], [1.197, 3.015, 5.021], [8.596, 10.781, 1.648], [0.103, 10.596, 3.68], [1.016, 3.446, 10.589], [7.038, 8.796, 2.551], [7.365, 6.542, 4.875], [2.441, 8.377, 3.92], [4.959, 2.606, 8.995], [7.564, 9.435, 7.555], [5.559, 10.494, 8.557], [7.437, 6.621, 1.184], [10.228, 4.013, 8.214], [7.336, 4.098, 8.495], [8.826, 1.618, 4.564], [1.81, 8.787, 6.461], [10.225, 7.525, 3.424], [4.749, 2.365, 1.344], [4.626, 7.557, 1.516], [4.254, 5.729, 9.325], [1.241, 9.884, 9.205], [7.088, 6.995, 9.075], [0.953, 6.834, 8.539], [4.225, 8.316, 9.628], [4.578, 9.836, 5.583], [9.782, 5.96, 10.64], [2.516, 2.619, 2.529], [2.106, 0.501, 5.467], [4.856, 2.695, 3.989], [3.354, 4.948, 1.046], [3.242, 10.779, 8.016], [4.321, 2.055, 6.633], [7.576, 2.74, 2.357], [3.066, 10.69, 2.827], [7.008, 1.253, 10.826], [2.689, 6.322, 6.154], [9.12, 5.22, 2.793], [2.47, 0.964, 10.738], [9.76, 7.413, 6.366], [4.633, 10.504, 0.695], [10.091, 8.269, 0.943], [9.661, 1.443, 9.926], [2.178, 4.371, 8.049], [10.598, 2.235, 2.053], [2.335, 8.721, 0.457], [6.441, 0.648, 5.699], [7.842, 1.692, 7.879]], "Sn": [[4.223, 4.002, 2.533], [0.64, 8.266, 10.169], [6.127, 3.045, 7.279], [10.517, 6.351, 1.726], [5.891, 8.481, 8.449], [3.688, 8.014, 5.48], [9.228, 6.264, 4.641], [0.876, 7.034, 6.567], [6.309, 9.627, 4.449], [8.363, 7.612, 10.525], [0.625, 5.026, 9.472], [6.586, 10.381, 1.229], [1.377, 10.657, 7.246], [8.945, 1.803, 0.998], [3.332, 10.105, 9.95], [3.526, 6.687, 0.106], [6.801, 2.041, 4.102], [7.584, 4.612, 1.573]], "Zn": [[0.734, 3.323, 6.898], [6.18, 5.322, 9.41], [6.036, 5.154, 5.086], [3.435, 8.899, 2.205], [3.193, 2.096, 4.901], [7.41, 0.191, 9.123], [3.135, 2.506, 8.283], [10.67, 1.735, 3.953], [0.768, 1.516, 9.906]]}}, "run_times": ["r²SCAN response to a field in our DFT code, 4 runs (100 to 102 atoms): 27 to 35 s each on one H100."]}